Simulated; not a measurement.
{"formula": "Cs3GdO3", "space_group": "C2/m", "property": "band gap", "method": {"name": "HSE06, without phonons or spin–orbit coupling", "program": "dft", "known_error": "In our tests on 150 semiconductors to which it gave 1 to 4 eV, HSE06 missed the measured gap by 0.3 eV on average, and was up to about 1 eV too narrow in ionic ones."}, "notes": ["HSE06's band edges were sought on its k-mesh, at points where the ground state's bands lie at or near their edges, and where its own levels pointed to a narrower gap. So a place that symmetry doesn't fix is usually taken from those bands, and is only rough.", "HSE06 with spin–orbit coupling isn't set up here for magnets.", "Coordinates of k are in the reciprocal axes of the conventional cell.", "The remaining notes are on the crystal's structure and ground state.", "r²SCAN+rVV10 can choose the wrong magnetic order, or give one to a crystal that really has none."], "values": {"band_gap_eV": 3.52, "gap_type": "indirect", "valence_top_at": "near k = (0.4, 0, 0.26)", "conduction_bottom_at": "Γ", "least_direct_gap_eV": 3.57, "least_direct_gap_at": "Γ", "band_gap_with_spin_orbit_eV": null}, "structure": {"cell": {"a": 7.951, "b": 12.556, "c": 7.562, "beta": 100.7}, "sites": [["Cs", "4g", 0, 0.2062, 0], ["Cs", "4h", 0, 0.262, 0.5], ["Cs", "4i", 0.357, 0, 0.1472], ["Gd", "4i", 0.1757, 0, 0.6532], ["O", "4i", 0.1035, 0, 0.3544], ["O", "8j", 0.1955, 0.3608, 0.2303]], "relaxed_in": "r²SCAN+rVV10", "starting_structure": "a calculated one, made by putting other elements into a structure from the Materials Project or the Crystallography Open Database and relaxing it with the learned potential PET-OMat"}, "ground_state": {"method": "r²SCAN+rVV10", "program": "dft", "energy_above_hull_meV_per_atom": 52, "band_gap_eV": 2.52, "magnetic_order": "antiferromagnetic"}, "notes_on_the_results": {"notes": ["The remaining notes are on the crystal's structure and ground state.", "Another structure of this formula, one built by analogy in space group P2_1/c, lies 14 meV per atom below the crystal."]}, "run_times": {"this_property": ["HSE06 single point with band energies (14 atoms, 3×3×3 k-mesh, bands at 6 k-points, spin-polarised): 1.8 min on 16 vCPUs (AMD EPYC)."]}}